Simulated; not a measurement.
{"formula": "Ba2Sc2Bi2S", "space_group": "I4/mmm", "property": "relaxed structure and formation energy", "method": {"name": "r²SCAN+rVV10", "program": "our DFT code", "known_error": "On compounds with a large volume per atom in our tests, it missed measured formation enthalpies by 0.06 eV per atom and volumes by 1.7% on average. Its competing phases and elements may have used any of our builds. Put on one zero, their energies agreed within 0.13 meV per atom in nine of ten, but about one magnetic run in fifty ended in another state."}, "notes": ["A learned potential took the relaxation's first steps, and DFT finished it. No distortion of lower symmetry was looked for, except any that an order of spins or orbitals brings, so the crystal may be unstable against one.", "The values with spin–orbit coupling rest on a further run, with no atom moved and the spins started along c. All the others leave it out. In our tests on six compounds, our DFT code and VASP differed by 0.01 eV per atom on average in the coupling's effect on the formation energy.", "The hull is built from a list of measured and predicted phases of these elements, in the same method. Most of those were relaxed by a learned potential and then loosely by DFT, which in a few left the potential's cell as it was.", "In our tests the cohesive energies of 22 transition metals missed by 0.4 eV per atom on average, and a compound carries its elements' errors in proportion.", "Without spin–orbit coupling, which lowers free atoms of Tl, Pb, Bi and Po, the cohesive energy is too high.", "The states at the Fermi level are averaged over about 0.1 eV.", "Our list of phases has no other structure of this formula, so none was compared."], "caution": "Some of these results are doubtful; see the notes after them.", "structure": {"cell": {"a": 4.948, "c": 17.868}, "sites": [["Ba", "4e", 0, 0, 0.1732], ["Sc", "4c", 0, 0.5, 0], ["Bi", "4e", 0, 0, 0.383], ["S", "2a", 0, 0, 0]], "relaxed_in": "r²SCAN+rVV10", "before_relaxation": {"source": "a calculated one from the Alexandria database", "space_group": "I4/mmm", "cell": {"a": 4.986, "c": 18.165}, "sites": [["Ba", "4e", 0, 0, 0.1726], ["Sc", "4c", 0, 0.5, 0], ["Bi", "4e", 0, 0, 0.3842], ["S", "2a", 0, 0, 0]]}}, "values": {"formation_energy_eV_per_atom": -1.346, "energy_above_hull_meV_per_atom": 21, "cohesive_energy_eV_per_atom": 4.35, "band_gap_eV": 0.0, "states_at_fermi_level_per_eV_per_atom": 0.92, "unenhanced_sommerfeld_coefficient_mJ_per_K2_per_mol_of_atoms": 2.16, "density_g_per_cm3": 6.18, "volume_Å3_per_atom": 31.24, "magnetic_order": "ferromagnetic", "kind_of_order_is_decided_in_this_method": false, "net_moment_μB_per_formula_unit": 1.25, "formation_energy_with_spin_orbit_eV_per_atom": -1.328, "band_gap_with_spin_orbit_eV": 0.0, "states_at_fermi_level_with_spin_orbit_per_eV_per_atom": 0.92, "dimensions_of_bonding": 3, "is_polar": false, "nearest_neighbours_Å": {"Sc–S": 2.47, "Ba–S": 3.1, "Sc–Bi": 3.24}, "neighbours": {"Ba": "1 S at 3.10 Å and 5 Bi (4 at 3.64 and 1 at 3.75 Å)", "Sc": "2 S at 2.47 Å (180° apart), 4 Bi at 3.24 Å and 4 Sc at 3.50 Å", "Bi": "4 Sc at 3.24 Å and 5 Ba (4 at 3.64 and 1 at 3.75 Å)", "S": "4 Sc at 2.47 Å and 2 Ba at 3.10 Å [SSc₄Ba₂ octahedron]"}, "shortest_distances_of_other_pairs_Å": {"Ba–Sc": 3.96}, "lowest_mixture_of_other_formulas": [{"formula": "Ba3ScBi3", "space_group": "P2_1/c", "share_of_atoms": 0.429, "formation_energy_eV_per_atom": -1.113, "structure_is_by_analogy": true}, {"formula": "ScS", "space_group": "P6_3/mmc", "share_of_atoms": 0.286, "formation_energy_eV_per_atom": -2.165, "structure_is_by_analogy": true}, {"formula": "Ba5Bi3", "space_group": "P6_3/mcm", "share_of_atoms": 0.163, "formation_energy_eV_per_atom": -1.155, "structure_is_from": "the Materials Project"}, {"formula": "Sc2Bi", "space_group": "P4/nmm", "share_of_atoms": 0.122, "formation_energy_eV_per_atom": -0.681, "structure_is_by_analogy": true}], "energy_above_that_mixture_meV_per_atom": 21}, "notes_on_the_results": {"notes": ["The formation energy is relative to bcc Ba, hcp Sc (ferromagnetic in r²SCAN+rVV10, unlike the real metal; the moments lower that metal by about 40 meV per Sc atom), rhombohedral Bi and orthorhombic S₈.", "The relaxed crystal is itself among the listed phases, one from Alexandria.", "The magnetic order is undecided, since the lowest states are too close to rank with confidence. DFT often gives a metal weak moments that the real one lacks, so this one's may not be real."]}, "run_times": {"relaxation_and_ground_state": ["The learned potential PET-MAD, first guess at the structure, which DFT may not use (7 atoms): 13 s on 4 vCPUs (Intel Xeon).", "Our DFT code, r²SCAN+rVV10 single point, 4 runs (7 atoms): from 8 s (75 k-points, spin-polarised) to 16 s (256 k-points, spin-polarised, light settings) on 4 vCPUs (AMD EPYC), summing to 47 s.", "Our DFT code, r²SCAN+rVV10 single point, 7 runs (spin-polarised): from 8 s (7 atoms, 392 k-points) to 22 s (14 atoms, 128 k-points, light settings) on 16 vCPUs (AMD EPYC), summing to 94 s.", "Our DFT code, r²SCAN+rVV10 relaxation, 2 runs (spin-polarised): 12 s (7 atoms, 243 k-points, 5 steps) and 25 s (14 atoms, 196 k-points, 4 steps) on 16 vCPUs (AMD EPYC).", "Our DFT code, r²SCAN+rVV10 single point with band energies (7 atoms, 392 k-points, bands at 127 k-points, spin-polarised): 16 s on 16 vCPUs (AMD EPYC).", "Our DFT code, r²SCAN+rVV10 single point with density of states (7 atoms, 147 k-points, 1,176-point k-mesh for the density of states, spin-polarised): 16 s on 16 vCPUs (AMD EPYC).", "Our DFT code, r²SCAN+rVV10+SOC single point with density of states (7 atoms, 147 k-points, 1,176-point k-mesh for the density of states): 44 s on 16 vCPUs (AMD EPYC).", "Together these used 59 vCPU-minutes."]}}